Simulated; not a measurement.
{"reaction": "[Sn(OH)₄(H₂O)₂] + C₂H₂O₄ ⇌ [Sn(C₂O₄)(OH)₂(H₂O)₂] + 2 H₂O", "what": "Exchange of hydroxide, oxide or water for C₂H₂O₄, to give Sn(IV) with 1 × oxalate, at a net charge of 0", "ligand": {"name": "oxalate", "as_a_neutral_molecule": "C₂H₂O₄", "SMILES_without_its_movable_protons,_and_with_its_donors_numbered": "[O-:1]C(=[O:2])C([O-:3])=[O:4]"}, "about": "An equilibrium in water at 25 °C and infinite dilution, of the sort that decides what wet etches, cleans and polishes dissolve and keep in solution. A complex here has one central atom, and is given in its lowest form found, with whatever number of bound waters that has. Ions and ligands are crossed to fill series, so many of these species would really precipitate, polymerise or react further, or form too slowly to be seen, and none of that is considered.", "series": ["Exchange of hydroxide, oxide or water for C₂H₂O₄, to give M(IV) with 1 × oxalate, at a net charge of 0", "Exchange of hydroxide, oxide or water for L, with a charge of 0, to give Sn(IV) with 1 × L, at a net charge of 0", "Exchange of hydroxide, oxide or water for C₂H₂O₄, to give Sn(IV) with n × oxalate, at a net charge of 0", "Exchange of hydroxide, oxide or water for C₂H₂O₄, to give Sn(IV) with 1 × oxalate, at a net charge of q"], "method": {"solvent": "There are two models of the water, both inside a continuum. The fuller one gives each solute 12 explicit outer waters, beyond any that are bound to its centre. The other has no outer waters. The continuum has no hydrogen bonds, and hydrates small or highly charged ions too weakly, so without outer waters a reaction that neutralises charge is often too favourable by many powers of ten.", "structures": "The learned potential OrbMol-v2, with a cheap continuum and corrections from DFT, searched the number of bound waters, the donors, the protons' places, the shape and the conformation. The lowest forms were then relaxed in B3LYP-D4 by PySCF, in C-PCM water with SMD's radii, with def2-SVP on H to F, def2-TZVP on heavier atoms (less the main groups' f functions), and diffuse functions on N, chalcogens and halogens. They were ranked by their free energy in ωB97M-V, the main method, less 8 kJ/mol for each bound water, which is our estimate of its gain from outer waters. The lowest was given outer waters, as were any close second and any likely form with one or two more bound waters, which may last only among outer ones. The lowest of those was then taken, by that method and the potential's vibrations, or by DFT's own where those were in doubt. It's used in every method. The model with no outer waters uses the form from which that cluster was begun, which needn't be its own lowest. Except under its clusters, a species is described below as it is with no outer waters.", "outer_waters": "The learned potential searched about 250 arrangements of the outer waters on that form, and B3LYP-D4 relaxed the whole of the likeliest cluster in which the solute keeps its protons and ligands. Its vibrations are from one-sided differences of DFT's forces, less the potential's estimate of their anharmonic error. A solute X has the chemical potential of X(H₂O)₁₂, less that of (H₂O)₁₂ at a twelfth of the liquid's concentration. One minimum so stands for the liquid's many arrangements. Bound waters may come off as it relaxes, which leaves more than 12 outer ones, and those further ones are subtracted at water's own chemical potential. The solute's conformation isn't searched again among the waters, so it may keep an inner hydrogen bond that they would really open. A free ligand, or an ion with only water's ligands, usually has the mean of two or three independent searches. Any CCSD(T) value with outer waters is ωB97M-V's, plus what CCSD(T) changes in the reaction without them, in which each proton is for this counted as H₃O⁺ less H₂O. There is none if a species has another form among the waters.", "free_energies": "All methods share the terms for nuclear motion: a rigid rotor with B3LYP-D4's unscaled harmonic vibrations, from differences of its forces, with Grimme's free-rotor entropy for modes under about 100 cm⁻¹. Small imaginary wavenumbers, which waters' nearly free turns often give, count as real. The terms include the spin's multiplicity and the symmetry number, which for a complex and its clusters is that of its donors on the nearest ideal polyhedron, halved if it's chiral and its ligand isn't. A linear complex has the whole molecule's, if that is larger. Other forms, conformers and orbital degeneracy aren't counted. Solutes are at 1 mol/L, and water is the pure liquid.", "energies": "Final energies are single points by PySCF, in the def2-TZVPD basis with density fitting, in SMD's continuum of water at 25 °C, with SMD18's radii for Br and I and at least 2 Å for each metal. Elements past Kr have def2's scalar-relativistic core potentials, and there is no other relativity, no spin–orbit coupling and no counterpoise correction. The second continuum is C-PCM, with 1.2 times the van der Waals radii (1.32 Å for H, and at least 2.4 Å for metals) and no surface tensions. The values in a vacuum are on the same structures. There most ions with two or more negative charges don't bind their last electrons, which only the basis holds in. CCSD(T) is a composite estimate of its basis limit in a vacuum, with ωB97M-V's solvation energy added: Hartree–Fock in quadruple zeta, MP2's correlation extrapolated from triple and quadruple zeta (both by PySCF), and Psi4's DLPNO-CCSD(T) less its local MP2 in triple zeta, with its normal cut-offs, but for a tight one on pairs and looser ones on triples. The bases are jun-cc-pV(n+d)Z for H, B to F and Al to Cl, cc-pwCVnZ for the d block, and aug-cc-pwCVnZ less its highest diffuse shell for the heavier p block, with core potentials from Cu on. The d block's outer cores and the heavier p block's d shells are correlated, and other cores are frozen. On 14 small reactions of ours, the local approximation was 0.014 eV (0.6% of their mean size) from canonical CCSD(T) on average, and at most 0.04 eV (3%), and bound every complex a little too weakly.", "water": "With outer waters, a water molecule's chemical potential is the step from (H₂O)₁₂ to (H₂O)₁₃, by the means of about 16 searches of each. Without them, it's that of one molecule in the continuum, at 55.34 mol/L.", "properties": "Charges, spins and Wiberg's bond orders are of ωB97M-V's orbitals in SMD, in intrinsic atomic orbitals that are built on the free atoms' Hartree–Fock orbitals. The frontier levels are that calculation's too, where the lowest empty one is often a diffuse state, and the dipole is about the centre of mass.", "tests": "Of 464 species that were searched again with twice the starts, 13 came out over 14 kJ/mol lower with outer waters, which is 2.5 powers of ten in a constant, and 13 as much higher. The largest fall was 25 kJ/mol. Of 925 searches of outer waters on ions that had several, 1 ended over 25 kJ/mol above their middle one, or the lower of two. Such a stray is left out, but wouldn't be noticed in a complex with a ligand, which nearly always has only one. In 189 reactions with no outer waters, ωB97M-V/def2-QZVPPD was 2.9 kJ/mol from the main method on average (4.2% of their free energies' mean size). In 189 reactions with no outer waters, ωB97M-V by Psi4 was 0.9 kJ/mol from the main method on average (1.3% of their free energies' mean size).", "runs": "The runs below include those on rival forms, whose warnings needn't apply to the forms that are used."}, "results": [{"model": "with 12 outer waters", "equation": "[Sn(OH)₄(H₂O)₂] + C₂H₂O₄ ⇌ [Sn(C₂O₄)(OH)₂(H₂O)₂] + 2 H₂O", "known_error": "We found too few measured constants of this sort to check it. As a rough guide, this is the check of our binding constants. Against 553 binding constants that were measured, or follow from measured constants, ωB97M-V's values with 12 outer waters were 2.5 powers of ten off on average (50% of their mean size), with a mean error of +1.8.", "scatter": "Independent searches of one solute's outer waters scatter by about 6 kJ/mol, which here is a standard deviation of about 1.3 in the value.", "log₁₀ K of exchange": {"ωB97M-V": 7.7, "PBE0-D3(BJ)": 8.2, "r²SCAN-D4": 6.0, "CCSD(T)": 8.7}, "agreement": "The 4 methods agree in sign, and span 2.7, or 35% of ωB97M-V's value. They share the structures and the model of the water, whose errors aren't in that spread."}, {"model": "with no outer waters", "equation": "[Sn(OH)₄(H₂O)₂] + C₂H₂O₄ ⇌ [Sn(C₂O₄)(OH)₂(H₂O)₂] + 2 H₂O", "known_error": "We found too few measured constants of this sort to check it. As a rough guide, this is the check of our binding constants. Against 553 binding constants that were measured, or follow from measured constants, ωB97M-V's values with no outer waters were 9.3 powers of ten off on average (185% of their mean size), with a mean error of +9.3.", "log₁₀ K of exchange": {"ωB97M-V": 10.6, "PBE0-D3(BJ)": 11.0, "r²SCAN-D4": 10.4, "LC-ωPBE-D3(BJ)": 11.6, "CCSD(T)": 11.6}, "agreement": "The 5 methods agree in sign, and span 1.2, or 11% of ωB97M-V's value. They share the structures and the model of the water, whose errors aren't in that spread.", "in_another_continuum": {"ωB97M-V in C-PCM": 9.0}}], "free_energy's_parts_kJ_per_mol": {"ωB97M-V energy in a vacuum": 44.9, "ωB97M-V SMD solvation": -100.7, "B3LYP-D4 nuclear motion, with spin and symmetry": -4.5, "total with no outer waters": -60.4, "ωB97M-V change to the model with outer waters": 16.3, "total with 12 outer waters": -44.1}, "species": [{"species": "[Sn(OH)₄(H₂O)₂]", "spin": "singlet", "coordination_number": 6, "shape": "distorted octahedral", "opposite_each_other": ["H₂O and OH", "H₂O and OH", "OH and OH"], "bonds_to_the_centre": [{"donor": "OH", "B3LYP-D4_lengths_Å": [2.021, 2.025, 2.031, 2.033], "ωB97M-V_bond_orders": [0.61, 0.6, 0.59, 0.59]}, {"donor": "H₂O", "B3LYP-D4_lengths_Å": [2.294, 2.31], "ωB97M-V_bond_orders": [0.26, 0.26]}], "ωB97M-V_charges_e": {"Sn": 1.96, "OH, on average": -0.58, "H₂O, on average": 0.17}, "most_positive_proton": {"on": "O", "ωB97M-V_charge_e": 0.441, "B3LYP-D4_bond_length_Å": 0.973}, "ωB97M-V_levels_eV": {"highest filled": -10.799, "lowest empty": 0.226}, "ωB97M-V_dipole_D": 6.47, "ωB97M-V_SMD_solvation_energy_kJ_per_mol": -150.7, "CCSD_T1_diagnostic": 0.0139, "B3LYP-D4_zero_point_energy_kJ_per_mol": 263.0, "symmetry_number": 2, "searched": {"relaxations by the learned potential": 264, "constitutions ranked by DFT": 7, "forms that DFT began to relax": 6}, "other_forms": [{"form": "[Sn(OH)₄(H₂O)]", "spin": "singlet", "shape": "trigonal bipyramidal", "donors": {"OH": 4, "H₂O": 1}, "free_energy_above_it_with_no_outer_waters_kJ_per_mol": {"ωB97M-V": 6.1, "PBE0-D3(BJ)": 0.9, "r²SCAN-D4": 8.9, "LC-ωPBE-D3(BJ)": 1.5}}, {"form": "[Sn(OH)₄]", "spin": "singlet", "shape": "tetrahedral", "donors": {"OH": 4}, "free_energy_above_it_with_no_outer_waters_kJ_per_mol": {"ωB97M-V": 16.1, "PBE0-D3(BJ)": 5.6, "r²SCAN-D4": 22.8, "LC-ωPBE-D3(BJ)": 7.2}}], "its_clusters_with_outer_waters": [{"hydrogen_bonds_given_to_the_outer_waters": 7, "hydrogen_bonds_taken_from_them": 8, "ωB97M-V_charge_on_them_e": -0.06, "B3LYP-D4_bonds_to_the_centre_Å": {"OH": [2.044, 2.057, 2.064, 2.069], "H₂O": [2.174, 2.203]}, "ωB97M-V_chemical_potential_less_that_with_no_outer_waters_kJ_per_mol": -13.4}, {"hydrogen_bonds_given_to_the_outer_waters": 8, "hydrogen_bonds_taken_from_them": 7, "ωB97M-V_charge_on_them_e": -0.03, "B3LYP-D4_bonds_to_the_centre_Å": {"OH": [2.028, 2.057, 2.068, 2.069], "H₂O": [2.182, 2.188]}, "ωB97M-V_chemical_potential_less_that_with_no_outer_waters_kJ_per_mol": -26.0}, {"hydrogen_bonds_given_to_the_outer_waters": 7, "hydrogen_bonds_taken_from_them": 8, "ωB97M-V_charge_on_them_e": -0.12, "B3LYP-D4_bonds_to_the_centre_Å": {"OH": [2.037, 2.054, 2.064, 2.07], "H₂O": [2.174, 2.179]}, "ωB97M-V_chemical_potential_less_that_with_no_outer_waters_kJ_per_mol": -25.1}]}, {"species": "C₂H₂O₄", "spin": "singlet", "the_ligands'_movable_protons_are_on": {"carboxyl O": 2}, "most_positive_proton": {"on": "O", "ωB97M-V_charge_e": 0.444, "B3LYP-D4_bond_length_Å": 0.978}, "ωB97M-V_most_negative_donor's_charge_e": -0.55, "ωB97M-V_levels_eV": {"highest filled": -10.83, "lowest empty": 0.26}, "ωB97M-V_dipole_D": 4.28, "ωB97M-V_SMD_solvation_energy_kJ_per_mol": -45.9, "CCSD_T1_diagnostic": 0.0162, "B3LYP-D4_zero_point_energy_kJ_per_mol": 126.8, "symmetry_number": 1, "searched": {"relaxations by the learned potential": 176, "constitutions ranked by DFT": 1, "forms that DFT began to relax": 4}, "its_clusters_with_outer_waters": [{"hydrogen_bonds_given_to_the_outer_waters": 2, "hydrogen_bonds_taken_from_them": 3, "ωB97M-V_charge_on_them_e": 0.19, "ωB97M-V_chemical_potential_less_that_with_no_outer_waters_kJ_per_mol": -1.9}, {"hydrogen_bonds_given_to_the_outer_waters": 2, "hydrogen_bonds_taken_from_them": 2, "ωB97M-V_charge_on_them_e": 0.16, "ωB97M-V_chemical_potential_less_that_with_no_outer_waters_kJ_per_mol": -6.9}, {"hydrogen_bonds_given_to_the_outer_waters": 2, "hydrogen_bonds_taken_from_them": 4, "ωB97M-V_charge_on_them_e": 0.23, "ωB97M-V_chemical_potential_less_that_with_no_outer_waters_kJ_per_mol": -8.8}]}, {"species": "[Sn(C₂O₄)(OH)₂(H₂O)₂]", "spin": "singlet", "coordination_number": 6, "shape": "octahedral", "opposite_each_other": ["H₂O and H₂O", "OH and carboxyl O of C₂O₄", "OH and carboxyl O of C₂O₄"], "bonds_to_the_centre": [{"donor": "carboxyl O of C₂O₄", "B3LYP-D4_lengths_Å": [2.104, 2.105], "ωB97M-V_bond_orders": [0.43, 0.43]}, {"donor": "OH", "B3LYP-D4_lengths_Å": [1.994, 1.994], "ωB97M-V_bond_orders": [0.66, 0.66]}, {"donor": "H₂O", "B3LYP-D4_lengths_Å": [2.215, 2.215], "ωB97M-V_bond_orders": [0.32, 0.32]}], "ωB97M-V_charges_e": {"Sn": 2.01, "C₂O₄": -1.37, "OH, on average": -0.53, "H₂O, on average": 0.21}, "most_positive_proton": {"on": "O", "ωB97M-V_charge_e": 0.453, "B3LYP-D4_bond_length_Å": 0.975}, "ωB97M-V_levels_eV": {"highest filled": -10.369, "lowest empty": 0.115}, "ωB97M-V_dipole_D": 16.94, "ωB97M-V_SMD_solvation_energy_kJ_per_mol": -235.7, "CCSD_T1_diagnostic": 0.016, "B3LYP-D4_zero_point_energy_kJ_per_mol": 268.3, "symmetry_number": 2, "searched": {"relaxations by the learned potential": 440, "constitutions ranked by DFT": 36, "forms that DFT began to relax": 12}, "other_forms": [{"form": "[Sn(C₂O₄)(OH)₂(H₂O)₃]", "spin": "singlet", "shape": "pentagonal bipyramidal", "donors": {"carboxyl O of C₂O₄": 2, "H₂O": 3, "OH": 2}, "free_energy_above_it_with_no_outer_waters_kJ_per_mol": {"ωB97M-V": 15.2, "PBE0-D3(BJ)": 20.9, "r²SCAN-D4": 13.4, "LC-ωPBE-D3(BJ)": 23.2}}], "B3LYP-D4_harmonic_wavenumbers_cm⁻¹": "58 67 77 99 110 128 137 149 161 172 178 185 205 220 272 286 331 344 354 488 489 501 559 575 586 593 703 709 792 850 870 904 924 1272 1370 1573 1578 1727 1741 3704 3704 3770 3775 3778 3778", "B3LYP-D4_atoms_Å": "Sn 0.000 0.000 0.000; O 0.776 -1.936 0.272; C 1.941 -2.170 -0.253; O 2.536 -3.234 -0.188; C 2.570 -0.954 -1.012; O 1.838 0.118 -1.018; O 3.665 -1.055 -1.542; O -1.511 -0.514 1.195; O -0.409 1.841 -0.647; O 1.190 0.652 1.750; O -0.872 -0.840 -1.855; H -2.150 0.214 1.277; H -1.236 2.170 -0.256; H 0.682 1.054 2.478; H 1.927 1.260 1.556; H -1.137 -1.777 -1.821; H -1.633 -0.348 -2.215", "forms_compared_with_outer_waters": {"about": "Each is from its own search, and as DFT left it. Their free energies are by ωB97M-V and the learned potential's vibrations, and are unsure by about 10 kJ/mol. ", "forms": [{"form": "[Sn(C₂O₄)(OH)₂(H₂O)₂]", "spin": "singlet", "shape": "octahedral", "donors": {"carboxyl O of C₂O₄": 2, "OH": 2, "H₂O": 2}, "free_energy_kJ_per_mol": 0}, {"form": "[Sn(C₂O₄)(OH)₂(H₂O)₃]", "spin": "singlet", "shape": "pentagonal bipyramidal", "donors": {"carboxyl O of C₂O₄": 2, "H₂O": 3, "OH": 2}, "free_energy_kJ_per_mol": 26}]}, "its_clusters_with_outer_waters": [{"hydrogen_bonds_given_to_the_outer_waters": 5, "hydrogen_bonds_taken_from_them": 6, "ωB97M-V_charge_on_them_e": 0.14, "B3LYP-D4_bonds_to_the_centre_Å": {"carboxyl O of C₂O₄": [2.114, 2.14], "OH": [2.001, 2.029], "H₂O": [2.113, 2.157]}, "ωB97M-V_chemical_potential_less_that_with_no_outer_waters_kJ_per_mol": -29.1}], "the_first_cluster's_B3LYP-D4_atoms_Å": "Sn 0.000 0.000 0.000; O 1.349 -1.512 0.603; C 2.540 -1.466 0.113; O 3.391 -2.335 0.272; C 2.855 -0.189 -0.732; O 1.851 0.612 -0.883; O 3.978 -0.010 -1.187; O -1.389 -0.949 1.133; O -1.065 1.508 -0.773; O 0.690 1.118 1.711; O -0.264 -1.142 -1.759; H -2.262 -0.897 0.709; H -1.356 2.137 -0.072; H -0.040 1.151 2.398; H 0.888 2.091 1.481; H -0.709 -2.052 -1.711; H -0.445 -0.680 -2.642; O -1.271 -3.524 -1.544; H -1.209 -3.682 -0.568; H -2.216 -3.578 -1.755; O 1.724 -4.630 0.965; H 0.836 -4.226 1.088; H 2.328 -3.874 0.821; O -0.577 0.096 -4.028; H -1.454 -0.021 -4.424; H -0.520 1.059 -3.801; O -0.903 -3.630 1.157; H -1.085 -2.660 1.264; H -1.539 -4.089 1.726; O 1.515 -5.876 -1.491; H 1.613 -5.446 -0.606; H 2.188 -6.572 -1.500; O 1.910 3.313 -1.498; H 1.975 2.357 -1.282; H 1.170 3.328 -2.144; O -1.802 3.197 1.324; H -1.856 2.540 2.055; H -2.644 3.675 1.327; O -1.546 1.085 3.120; H -1.648 0.925 4.090; H -1.757 0.247 2.659; O 0.962 3.636 1.101; H -0.011 3.758 1.093; H 1.243 3.647 0.155; O -0.352 2.653 -3.049; H -1.028 3.284 -3.337; H -0.674 2.286 -2.176; O 4.470 2.463 -2.551; H 4.335 1.597 -2.114; H 3.656 2.953 -2.323; O -1.799 0.759 5.823; H -2.653 0.389 6.096; H -1.140 0.153 6.200"}], "run_times": ["a search by a learned potential (OrbMol-v2, with a cheap continuum), with single points by B3LYP-D4 in C-PCM water in PySCF, 3 runs (3 to 15 atoms): 18 to 136 s each on 8 vCPUs (AMD EPYC).", "relaxation of the likeliest forms by B3LYP-D4 in C-PCM water, in PySCF, 3 runs (15 to 20 atoms): 237 to 963 s each on 8 vCPUs (AMD EPYC, Intel Xeon).", "a search by a learned potential (OrbMol-v2, with a cheap continuum), with single points and forces by B3LYP-D4 in C-PCM water in PySCF (15 atoms): 153 s on 8 vCPUs (AMD EPYC).", "relaxation of the likeliest forms by B3LYP-D4 in C-PCM water, in PySCF, 2 runs (3 to 8 atoms): 17 to 76 s each on 4 vCPUs (AMD EPYC).", "vibrations by B3LYP-D4 in C-PCM water, in PySCF, 4 runs (3 to 12 atoms): 5 to 327 s each on 4 vCPUs (AMD EPYC).", "def2-TZVPD single points in PySCF, in four functionals in SMD water, and in ωB97M-V also in C-PCM and a vacuum, 15 runs (3 to 20 atoms): 11 to 771 s each on 4 vCPUs (AMD EPYC, Intel Xeon).", "vibrations by B3LYP-D4 in C-PCM water, in PySCF, 3 runs (15 to 20 atoms): 179 to 435 s each on 16 vCPUs (AMD EPYC, Intel Xeon).", "a search of outer waters by a learned potential (OrbMol-v2, with a cheap continuum), 8 runs (44 to 56 atoms): 541 to 1,611 s each on 32 vCPUs (AMD EPYC, Intel Xeon).", "relaxation with outer waters by B3LYP-D4 in C-PCM water, in PySCF, 8 runs (44 to 56 atoms): 292 to 1,563 s each on 16 vCPUs (AMD EPYC, Intel Xeon).", "vibrations with outer waters by B3LYP-D4 in C-PCM water, in PySCF, 11 runs (44 to 53 atoms): 1,257 to 2,492 s each on 32 vCPUs (AMD EPYC, Intel Xeon).", "def2-TZVPD single points in PySCF, in three functionals in SMD water, 6 runs (44 to 51 atoms): 649 to 1,234 s each on 16 vCPUs (AMD EPYC, Intel Xeon).", "a search by a learned potential (OrbMol-v2, with a cheap continuum), with single points by B3LYP-D4 in C-PCM water in PySCF (20 atoms): 199 s on 16 vCPUs (Intel Xeon).", "a search by a learned potential (OrbMol-v2, with a cheap continuum), with single points and forces by B3LYP-D4 in C-PCM water in PySCF (20 atoms): 435 s on 16 vCPUs (AMD EPYC).", "def2-TZVPD single points in PySCF, in three functionals in SMD water, 2 runs (53 to 56 atoms): 905 to 1,075 s each on 32 vCPUs (AMD EPYC, Intel Xeon)."]}